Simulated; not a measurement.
{"material": "GdB₂ on AlGaAs₂(001)", "family": "metallic compounds on III–V and II–VI semiconductors", "design": {"semiconductor": "AlGaAs2", "face": "(001)", "contact": "GdB2"}, "name": "GdB₂ on AlGaAs₂(001)", "semiconductor": "AlGaAs2", "semiconductor_face": "(001)", "contact": "GdB2", "contact_structure": "relaxed from COD 1510702", "contact_space_group": "P6/mmm", "spin": "none, so any magnetic order is left out", "terminating_element": null, "segregated_element": null, "method": "Periodic cells of alternating semiconductor and contact, each with two interfaces and its own orientation of the contact, which takes the strain. The learned potential PET-MAD chose each cell's endings and arrangement. Our DFT code then relaxed all but the semiconductor's middle in r²SCAN (PAW, 480 eV). A barrier joins r²SCAN's Fermi level to the bulk's HSE06 band edges through the electrostatic potential in that middle, with spin–orbit coupling in the valence edge. It and the interface energy are means of the cell's two interfaces. The interface energy is against the bulk semiconductor and the strained contact, whose strain energy is the learned potential's, at the chemical potentials given, which are in the middle of any range that is left free, and against the pure element for any added atoms. That with no reservoir has each cell at the potentials that favour it least, of those that the two crystals allow with the difference between the two mixed elements held as given. A relaxation has settled once its forces are under 0.12 eV/Å and the next step promises under 0.03 eV, or once they are under 0.35 eV/Å and two steps have gained under 0.03 eV.", "check_against_measurements": {"summary": "This method failed its comparison with measurements on such contacts. Against 47 published barriers of cleanly laid contacts on III–V crystals, nearly all pure metals and two on an antimony-covered face, it was 0.30 eV off (root mean square), and 0.19 eV too low on average. The difference between two contacts on one crystal was 0.22 eV off, which is worse than the 0.17 eV of predicting none, though the difference between two semiconductors under one metal did beat that. These compounds, the ordered alloys and interface energies are unchecked. So these values are this method's, and aren't known to be a real contact's.", "properties": {}}, "known_limit": "Where our DFT code holds a lanthanide's 4f shell in the core, it uses pslibrary's PAW files with an added f projector. That projector was set by agreement with VASP, so a repeat in VASP isn't wholly independent.", "notes": ["with one cell, the barrier is that of the arrangement found, and another search could give a different one", "arsenic's chemical potential is against its layers as r²SCAN relaxed them, which lie much further apart than in grey arsenic", "the 4f electrons of Gd are held in the core, as for a trivalent atom", "every interface is clean and at 0 K; the search lets the outer 3 to 4 Å of each crystal mix, which for a reactive metal can take up most or all of the contact, as that may be only 11 Å thick", "the search is short and can miss the lowest arrangement, and the barriers have no image lowering or band bending", "the k-mesh is shifted to leave out the zone's centre, so states at a band's very edge aren't sampled; a negative barrier means that the Fermi level lies in the band, and its size is rough", "VASP supplied the band edges' small steps from the k-mesh to the true extrema, and the spin–orbit shift", "the learned potential was given Y in place of Gd", "the two mixed elements' chemical potentials differ as the energies of formation of AlAs and GaAs do, or as nearly as the contact allows", "AlGaAs₂ is an ordered crystal, which stands for the alloy with equal parts", "a parent compound's calculated gap is 0.2 to 0.4 eV too narrow, so this crystal's is probably narrower than the real alloy's"], "caution": "Some of these results are doubtful; see the notes after them.", "electron_barrier_eV": 1.18, "hole_barrier_eV": 0.56, "hse06_band_gap_eV": 1.74, "interface_energy_J_per_m2": 0.0, "interface_energy_with_no_reservoir_J_per_m2": 1.08, "values_are": "means over the cells", "cells_without_a_result": 0, "barrier_standard_error_eV": 0.14, "barrier_standard_error_is": "from the 0.14 eV by which such a contact's cells usually scatter", "chemical_potentials_against_the_elements_eV": {"Al": -0.79, "Ga": -0.45, "As": -0.45, "Gd": -0.86, "B": -0.43}, "cells": [{"contact_face": "(0001)", "contact_strains_percent": [2.8, -1.1], "area_angstrom2": 48.4, "formula": "Al12As27B30Ga12Gd21", "electron_barrier_eV": 1.18, "hole_barrier_eV": 0.56, "interface_energy_J_per_m2": 0.0, "rough_electron_barriers_at_the_semiconductors_upper_and_lower_faces_from_the_field_in_its_middle_eV": [1.1, 1.27], "k_mesh": [6, 4, 1], "largest_force_eV_per_angstrom": 0.08, "relaxation_settled": true, "thickest_mixed_layer_angstrom": 1.3, "contact_atoms": 51, "contact_atoms_over_3.6_angstrom_from_the_semiconductors": 40, "structure_from_the_learned_potential": {"lattice_angstrom": [[4.015, 4.015, 0.0], [-8.029, 4.015, 0.0], [-2.255, 0.641, 38.854]], "species": ["B", "B", "B", "B", "B", "B", "B", "B", "B", "B", "Gd", "Gd", "Gd", "Gd", "Gd", "As", "As", "As", "Al", "Al", "Al", "As", "As", "As", "Ga", "Ga", "Ga", "As", "As", "As", "Al", "Al", "Al", "As", "As", "As", "Ga", "Ga", "Ga", "As", "As", "As", "Al", "Al", "Al", "As", "As", "As", "Ga", "Ga", "Ga", "As", "As", "As", "Al", "Al", "Al", "As", "As", "As", "Ga", "Gd", "Ga", "Ga", "As", "As", "As", "Gd", "Gd", "Gd", "Gd", "Gd", "B", "B", "B", "B", "B", "B", "B", "B", "B", "B", "Gd", "Gd", "Gd", "Gd", "Gd", "B", "B", "B", "B", "B", "B", "B", "B", "B", "B", "Gd", "Gd", "Gd", "Gd", "Gd"], "cartesian_positions_angstrom": [[2.342, 4.372, -15.405], [-5.923, 3.341, -15.395], [-2.689, 4.126, -15.39], [-6.442, 5.181, -15.387], [-0.865, 3.611, -15.385], [-0.353, 1.678, -15.386], [-5.163, 6.518, -15.378], [-3.209, 6.018, -15.372], [0.479, 4.902, -15.374], [-4.025, 2.816, -15.364], [0.943, 3.008, -13.577], [-3.83, 7.869, -13.554], [-4.499, 4.673, -13.531], [-2.177, 2.202, -13.516], [-1.35, 5.549, -13.507], [2.184, 4.15, -11.396], [-2.18, 3.991, -11.364], [-6.061, 3.924, -11.357], [-5.992, 6.04, -10.023], [-2.028, 5.991, -9.893], [-2.011, 2.034, -9.878], [0.041, 2.047, -8.544], [-4.043, 6.018, -8.512], [-0.012, 6.002, -8.493], [0.006, 0.02, -7.121], [-4.031, 4.012, -7.087], [0.015, 4.011, -7.069], [-6.033, 4.014, -5.668], [2.027, 4.02, -5.667], [-2.011, 4.011, -5.67], [-2.007, 6.022, -4.256], [2.007, 2.007, -4.256], [-2.007, 2.007, -4.256], [0.0, 6.022, -2.844], [-4.015, 6.022, -2.844], [0.0, 2.007, -2.844], [-4.015, 4.015, -1.422], [0.0, 0.0, -1.422], [0.0, 4.015, -1.422], [-6.022, 4.015, 0.0], [2.007, 4.015, 0.0], [-2.007, 4.015, 0.0], [-2.007, 6.022, 1.411], [2.007, 2.007, 1.411], [-2.007, 2.007, 1.411], [0.0, 6.022, 2.822], [-4.015, 6.022, 2.822], [0.0, 2.007, 2.822], [-4.015, 4.015, 4.245], [0.0, 0.0, 4.245], [0.0, 4.015, 4.245], [-6.035, 4.042, 5.626], [1.98, 4.024, 5.719], [-1.966, 3.943, 5.685], [-1.927, 6.024, 6.955], [1.944, 1.994, 7.099], [-2.012, 1.977, 7.225], [-3.961, 5.879, 8.222], [-4.067, 2.399, 8.449], [0.009, 1.826, 8.755], [-3.934, 7.643, 9.832], [-4.046, 4.443, 10.552], [-0.221, 5.3, 10.575], [0.026, 2.937, 10.957], [-2.172, 6.745, 11.56], [2.512, 2.756, 11.648], [-2.392, 2.434, 11.785], [1.204, 1.23, 13.795], [1.969, 4.5, 13.897], [-4.421, 2.888, 13.932], [-1.226, 3.729, 13.938], [-3.677, 6.091, 13.949], [3.841, 3.955, 15.712], [-0.675, 1.825, 15.717], [0.65, 3.119, 15.722], [0.134, 5.056, 15.737], [-5.022, 4.75, 15.736], [2.494, 2.613, 15.736], [-6.317, 3.434, 15.748], [-3.076, 4.23, 15.753], [-1.778, 5.569, 15.757], [-2.561, 2.355, 15.766], [1.175, 1.282, 17.68], [-3.643, 6.101, 17.685], [-1.224, 3.694, 17.685], [1.985, 4.492, 17.68], [-4.44, 2.891, 17.686], [-6.302, 3.434, 19.606], [-3.091, 4.238, 19.605], [-0.681, 1.825, 19.604], [2.531, 2.631, 19.606], [0.121, 5.038, 19.603], [-4.983, 4.755, 19.604], [-1.774, 5.556, 19.606], [0.635, 3.148, 19.605], [3.847, 3.953, 19.604], [-2.577, 2.343, 19.605], [1.189, 1.29, 21.531], [-3.63, 6.11, 21.534], [-1.236, 3.686, 21.528], [1.982, 4.493, 21.53], [-4.443, 2.889, 21.532]]}, "structure_relaxed_in_r2scan": {"lattice_angstrom": [[4.015, 4.015, 0.0], [-8.029, 4.015, 0.0], [-2.255, 0.647, 39.043]], "species": ["B", "B", "B", "B", "B", "B", "B", "B", "B", "B", "Gd", "Gd", "Gd", "Gd", "Gd", "As", "As", "As", "Al", "Al", "Al", "As", "As", "As", "Ga", "Ga", "Ga", "As", "As", "As", "Al", "Al", "Al", "As", "As", "As", "Ga", "Ga", "Ga", "As", "As", "As", "Al", "Al", "Al", "As", "As", "As", "Ga", "Ga", "Ga", "As", "As", "As", "Al", "Al", "Al", "As", "As", "As", "Ga", "Gd", "Ga", "Ga", "As", "As", "As", "Gd", "Gd", "Gd", "Gd", "Gd", "B", "B", "B", "B", "B", "B", "B", "B", "B", "B", "Gd", "Gd", "Gd", "Gd", "Gd", "B", "B", "B", "B", "B", "B", "B", "B", "B", "B", "Gd", "Gd", "Gd", "Gd", "Gd"], "cartesian_positions_angstrom": [[2.323, 4.358, -15.421], [-5.924, 3.356, -15.412], [-2.677, 4.124, -15.406], [-6.444, 5.172, -15.395], [-0.877, 3.609, -15.405], [-0.368, 1.673, -15.404], [-5.18, 6.517, -15.389], [-3.201, 6.023, -15.396], [0.468, 4.889, -15.398], [-4.024, 2.825, -15.401], [0.941, 2.996, -13.566], [-3.837, 7.86, -13.578], [-4.492, 4.676, -13.551], [-2.196, 2.193, -13.54], [-1.358, 5.556, -13.528], [2.166, 4.132, -11.341], [-2.118, 3.991, -11.335], [-6.038, 3.937, -11.322], [-6.0, 6.04, -9.983], [-2.028, 5.988, -9.885], [-2.007, 2.038, -9.863], [0.035, 2.042, -8.515], [-4.039, 6.014, -8.498], [-0.012, 6.007, -8.479], [0.005, 0.014, -7.109], [-4.028, 4.01, -7.079], [0.012, 4.014, -7.062], [-6.031, 4.014, -5.663], [2.025, 4.019, -5.662], [-2.011, 4.013, -5.664], [-2.007, 6.022, -4.256], [2.007, 2.007, -4.256], [-2.007, 2.007, -4.256], [0.0, 6.022, -2.844], [-4.015, 6.022, -2.844], [0.0, 2.007, -2.844], [-4.015, 4.015, -1.422], [0.0, 0.0, -1.422], [0.0, 4.015, -1.422], [-6.022, 4.015, 0.0], [2.007, 4.015, 0.0], [-2.007, 4.015, 0.0], [-2.007, 6.022, 1.411], [2.007, 2.007, 1.411], [-2.007, 2.007, 1.411], [0.0, 6.022, 2.822], [-4.015, 6.022, 2.822], [0.0, 2.007, 2.822], [-4.015, 4.015, 4.245], [0.0, 0.0, 4.245], [0.0, 4.015, 4.245], [-6.033, 4.035, 5.609], [1.981, 4.021, 5.699], [-1.972, 3.937, 5.665], [-1.92, 6.016, 6.933], [1.936, 1.983, 7.069], [-2.007, 1.968, 7.197], [-3.966, 5.899, 8.153], [-4.061, 2.331, 8.419], [0.012, 1.812, 8.71], [-3.952, 7.63, 9.793], [-3.998, 4.441, 10.477], [-0.243, 5.303, 10.58], [0.031, 2.945, 10.896], [-2.159, 6.751, 11.496], [2.508, 2.7, 11.583], [-2.375, 2.441, 11.731], [1.185, 1.247, 13.81], [1.982, 4.501, 13.867], [-4.417, 2.898, 13.914], [-1.218, 3.774, 13.898], [-3.676, 6.112, 13.935], [3.834, 3.957, 15.713], [-0.682, 1.846, 15.714], [0.651, 3.128, 15.708], [0.142, 5.08, 15.736], [-5.03, 4.756, 15.715], [2.485, 2.618, 15.724], [-6.321, 3.438, 15.738], [-3.067, 4.24, 15.73], [-1.771, 5.589, 15.735], [-2.546, 2.372, 15.746], [1.17, 1.285, 17.721], [-3.646, 6.107, 17.727], [-1.219, 3.705, 17.727], [1.983, 4.5, 17.72], [-4.441, 2.901, 17.732], [-6.306, 3.448, 19.677], [-3.095, 4.247, 19.673], [-0.686, 1.832, 19.672], [2.531, 2.639, 19.68], [0.12, 5.046, 19.662], [-4.988, 4.761, 19.666], [-1.776, 5.558, 19.672], [0.632, 3.152, 19.677], [3.845, 3.956, 19.665], [-2.581, 2.343, 19.68], [1.189, 1.3, 21.627], [-3.627, 6.117, 21.63], [-1.244, 3.687, 21.624], [1.977, 4.495, 21.633], [-4.449, 2.89, 21.631]]}}], "notes_on_the_results": {"notes": ["in cell 1 the two interfaces together are rich in the semiconductor's anions, as the search could choose among a face's endings and add atoms; a real contact with fewer to draw on could have another barrier", "the search could add or remove atoms at the chemical potentials given, as if from a reservoir, and the interface energy includes what that gained; had the two crystals been their only source, with pure elements left over or the alloy's proportions shifted, the same cells would give 1.08 J/m², or less if those elements reacted in turn", "along (001) this ordered alloy is a stack of pure planes, and the search tried only three of each face's four endings, so which parent compound's layer meets the contact, and a surplus of up to a plane, may come from that limit or from only a slight preference"]}, "run_times": ["structure search with the learned potential PET-MAD, 2 runs (102 to 175 atoms): 498 to 894 s each on 16 vCPUs (AMD EPYC).", "r²SCAN relaxation in our DFT code (102 atoms): 337 s on 16 vCPUs (AMD EPYC).", "r²SCAN single point in our DFT code (102 atoms): 415 s on 16 vCPUs (AMD EPYC)."]}